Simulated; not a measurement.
{"formula": "SrAl2GeO6", "space_group": "C2/c", "property": "point defect", "of": {"defect": "Sb on Ge's site"}, "method": {"name": "HSE06 supercell at one k-point, with the atoms held where r²SCAN left them after a search in PBEsol, and corrected for its size", "program": "VASP 6.6.1, with our DFT code for the band gap and the permittivities, and pydefect 0.10.1 for the correction"}, "notes": ["Charges from +1 to −1 were calculated, in a supercell of 80 atoms whose images lie 10.2 Å apart. There, at one mean-value k-point, away from Γ, VASP relaxed twelve defect structures with PBEsol, and then, with r²SCAN, the best at each charge that the defect held. A relaxation stops, often at its first step in the second functional, once it is predicted to gain under 4 meV more in the first or 8 meV in the second, and that gain is counted. One that runs out of steps may have up to 50 meV left. The size correction (after Kumagai and Oba) uses a static permittivity of 6.3 to 8.3 by axis.", "Only the nearest neighbours are listed, so longer bonds may be left out.", "The remaining notes are on the crystal's structure and ground state.", "The gap in r²SCAN is typically 20 to 30% too narrow, by our tests."], "caution": "Some of these results are doubtful; see the notes after them.", "structure": {"cell": {"a": 9.625, "b": 10.931, "c": 5.618, "beta": 110.07}, "sites": [["Sr", "4e", 0, 0.1542, 0.25], ["Al", "8f", 0.2362, 0.08, 0.8419], ["Ge", "4e", 0, 0.6947, 0.25], ["O", "8f", 0.0779, 0.3739, 0.0439], ["O", "8f", 0.1354, 0.2117, 0.698], ["O", "8f", 0.179, 0.0229, 0.0849]], "relaxed_in": "r²SCAN", "starting_structure": "a calculated one from the Alexandria database"}, "values": {"host_band_gap_eV": 5.61, "stable_charges": [1, 0, -1], "transition_levels": [{"charges": "+1/0", "above_valence_band_eV": 2.94, "below_conduction_band_eV": 2.68}, {"charges": "0/-1", "above_valence_band_eV": 3.44, "below_conduction_band_eV": 2.17}]}, "ground_state": {"method": "r²SCAN", "program": "our DFT code", "energy_above_hull_meV_per_atom": 60, "magnetic_order": "none"}, "notes_on_the_results": {"notes": ["VASP then ran HSE06 on three of the defect's structures and on the perfect cell, with the atoms held. Those are the states that were stable in r²SCAN or might become so, and the hybrid hasn't tested any other charge. The valence-band top is the perfect cell's highest level, moved by r²SCAN's step from its k-point to the true top, and the gap of 5.6 eV is HSE06's by our DFT code.", "As the Fermi level rises through the gap, the defect's charge goes from +1 to 0, then −1. (+1/0) lies 2.94 eV above the valence-band top and 2.68 eV below the conduction-band bottom. (0/−1) lies 3.44 eV above the valence-band top and 2.17 eV below the conduction-band bottom.", "Counting from the valence-band top, the study from r²SCAN's energies, in the same gap, has (+1/0) at 2.82 eV; (0/−1) at 3.45 eV.", "At a charge of +1, it has 5 O at 1.87 to 2.19 Å, where Ge had 4 O at 1.73 to 1.76 Å, and lies 0.4 Å off the site, and one O atom has moved 0.9 Å towards the defect's site. At a charge of 0, with one unpaired electron and 88% of the atoms' spin on one Sb and two O, it has 4 O at 1.95 to 1.99 Å, where Ge had 4 O at 1.73 to 1.76 Å, and lies 0.4 Å off the site. At a charge of −1, it has 4 O at 2.01 to 2.12 Å, where Ge had 4 O at 1.73 to 1.76 Å, and lies 0.5 Å off the site.", "HSE06 often makes so wide a gap too narrow, by a few tenths of an eV or, in the widest, by over 2 eV, so levels may lie further from one edge or both than is given, and one just inside the true gap may be missed."], "on_the_method": {"known_error": "Twenty donors' levels were 0.13 eV from measured ones on average, but the eight deeper than 0.1 eV were 0.3 off and the worst 1.2."}}, "run_times": {"this_property": ["Our DFT code, r²SCAN single point (20 atoms, 36 k-points): 25 s on 4 vCPUs (Intel Xeon).", "Our DFT code, HSE06 single point (20 atoms, 24 k-points): 62 s on 16 vCPUs (Intel Xeon).", "Our DFT code, r²SCAN single point with band energies (20 atoms, 75 k-points, bands at 4 k-points): 32 s on 4 vCPUs (Intel Xeon).", "Our DFT code, r²SCAN DFPT Γ-point phonons, permittivity and Born charges with their ground state (20 atoms, 36 k-points, further k-points of its own for the field's response): 82 s on 16 vCPUs (Intel Xeon).", "pydefect, finite-size charge corrections, 12 runs: 2 to 3 s each on 4 vCPUs (AMD EPYC), summing to 28 s.", "Its runs, timed or not, include those on the perfect crystal, and the semilocal search for the defect's structures."]}}